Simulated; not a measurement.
{"formula": "Na2ErScTe4", "space_group": "P2/m", "property": "refractive index and optical absorption", "method": {"name": "r²SCAN+rVV10 by independent particles, moved to HSE06's gap, without excitons, local fields, phonons or spin–orbit coupling", "program": "our DFT code", "known_error": "We have no test with 4f electrons held in the core, and in our tests on 54 other crystals with direct gaps over 1.2 eV, it missed the refractive index measured below the gap by 3% on average."}, "notes": ["If p, d or f levels of Te form a band edge, spin–orbit coupling mixes them, which can brighten a weak or forbidden transition, though not one that parity forbids, and can shrink the spread between polarisations. The 4f electrons of Er are held in the core, so every transition from or to them is missing, and the real crystal can absorb light below these onsets.", "The onsets share the error of HSE06's gap. In our tests on six semiconductors with 4f electrons in the core, HSE06's gap was narrower than the measured one, mostly an edge of absorption, by 0.35 eV on average and by up to 0.6.", "The remaining notes are on the crystal's structure and ground state.", "Er is calculated as trivalent, with its 4f electrons held in the core, so their moment and levels are left out. Its PAW file is pslibrary's, regenerated with an added f projector that was set by agreement with VASP.", "Without spin–orbit coupling, a narrow gap in r²SCAN+rVV10 of a compound of Sb, Te, Hg or Tl can be too wide as well as too narrow.", "With spin–orbit coupling a gap in r²SCAN+rVV10 is usually too narrow, so it needn't be nearer the real one than the gap without.", "The ground state's values with spin–orbit coupling are our DFT code's without it, plus the changes that VASP finds in r²SCAN, since our DFT code can't add it with our PAW files that hold 4f electrons in the core."], "caution": "Some of these results are doubtful; see the notes after them.", "structure": {"cell": {"a": 7.423, "b": 4.29, "c": 7.811, "beta": 108.45}, "sites": [["Na", "1a", 0, 0, 0], ["Na", "1e", 0.5, 0.5, 0], ["Er", "1f", 0, 0.5, 0.5], ["Sc", "1g", 0.5, 0, 0.5], ["Te", "2m", 0.2511, 0, 0.7305], ["Te", "2n", 0.266, 0.5, 0.2745]], "relaxed_in": "r²SCAN+rVV10", "starting_structure": "a calculated one from the Alexandria database"}, "values": {"refractive_index_at_long_wavelengths": 2.7, "electronic_permittivity": 7.3, "refractive_index_at_589_nm": 3.18, "refractive_index_at_589_nm_by_polarisation": {"perpendicular to the ab plane": 2.83, "along b": 3.32, "along a": 3.37}, "birefringence_at_long_wavelengths": 0.229, "birefringence_at_589_nm": 0.545, "abbe_number": null, "onset_of_direct_absorption_at_1_per_μm_eV": 2.24, "onset_above_band_gap_eV": 0.67, "onset_of_direct_absorption_at_10_per_μm_eV": 2.47, "direct_absorption_at_589_nm_per_μm": 0.61, "efficiency_of_an_ideal_solar_cell_0.5_μm_thick_by_direct_absorption_percent": 16.3}, "ground_state": {"method": "r²SCAN+rVV10", "program": "our DFT code", "energy_above_hull_meV_per_atom": 5, "magnetic_order_without_4f_moments": "none"}, "notes_on_the_results": {"notes": ["Every transition is moved up by 0.44 eV, which makes the least direct gap 1.57 eV, as in HSE06. That is also its band gap.", "The transition across r²SCAN+rVV10's least direct gap, at Γ, is weak: its Kane energy 2|p|²/m is 0.06 eV, as a mean over polarisations. That is summed over the 2 transitions within about 0.03 eV of the lowest. The first transition at that point whose mean Kane energy is 1 eV or more lies 0.70 eV higher.", "Direct absorption that is under 1 per μm, but can still matter in a thick piece, begins at the least direct gap of 1.57 eV.", "Some polarisation reaches 1 per μm at 1.94 eV, and at 2.56 eV all of them do, a spread of 0.62 eV. The first polarisation lies along b and the last perpendicular to the ab plane, 90° apart.", "Up to 9 eV, the mean ε₂, smoothed by 0.1 eV, has peaks of 11 at 3.0 eV, 7.7 at 4.5 eV, 8.3 at 5.5 eV and 8.4 at 7.0 eV.", "Light of 589 nm lies above the direct gap, so the index there is the real part of a complex one, which we haven't tested and which can change fast with the wavelength. The mean index rises by 0.5448 from 656 to 486 nm, for an Abbe number of 4.0, which doesn't count, since the crystal absorbs at or near those wavelengths.", "Sunlight (AM1.5G) offers 26.4 mA/cm² above the band gap of 1.57 eV, of which a film 500 nm thick on a mirror, with no reflection at its front, absorbs 14.0. With only the radiative loss of a perfect absorber with that gap, a film's efficiency would be 16.3%.", "Spin–orbit coupling, which is left out, narrows the least direct gap by an estimated 0.30 eV, and may move the onsets by as much. The absorption at 589 nm could then be much stronger. A solar cell's efficiency could be far from this one.", "The remaining notes are on the crystal's structure and ground state.", "The ground state's band edges weren't searched for again with spin–orbit coupling, so its gap with that may be too wide."]}, "run_times": {"this_property": ["Our DFT code, HSE06 single point with band energies (8 atoms, 72 k-points, bands at 5 k-points): 2.5 min on 16 vCPUs (Intel Xeon).", "Our DFT code, r²SCAN+rVV10 single point with independent-particle optics (8 atoms, 80 k-points, 104 bands, k·p interpolation between the k-points): 78 s on 4 vCPUs (Intel Xeon).", "Our DFT code, r²SCAN+rVV10 single point with independent-particle optics (8 atoms, 80 k-points, 1 k-point for the optics, 24 empty bands): 31 s on 4 vCPUs (Intel Xeon).", "Together these used 47 vCPU-minutes."]}}